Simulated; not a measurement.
{"formula": "Pd2AsSe", "space_group": "P2_1/c", "property": "relaxed structure and formation energy", "method": {"name": "r²SCAN", "program": "dft", "known_error": "On compounds other than oxides and halides in our tests, it missed measured formation enthalpies by 0.06 eV per atom and volumes by 1.6% on average. Its competing phases and elements may have used any of our builds. Put on one zero, their energies agreed within 0.13 meV per atom in nine of ten, but about one magnetic run in fifty ended in another state."}, "notes": ["A learned potential took the relaxation's first steps, and DFT finished it. No distortion of lower symmetry was looked for, except any that an order of spins or orbitals brings, so the crystal may be unstable against one.", "The hull is built from a list of measured and predicted phases of these elements, in the same method. Most of those were relaxed by a learned potential and then loosely by DFT, which in a few left the potential's cell as it was.", "In our tests the cohesive energies of 22 transition metals missed by 0.4 eV per atom on average, and a compound carries its elements' errors in proportion.", "The states at the Fermi level are averaged over about 0.1 eV.", "A label such as Pd1 counts that element's sites, in the structure's order.", "Our list of phases has no other structure of this formula, so none was compared."], "values": {"formation_energy_eV_per_atom": -0.332, "energy_above_hull_meV_per_atom": 50, "cohesive_energy_eV_per_atom": 3.73, "band_gap_eV": 0.0, "states_at_fermi_level_per_eV_per_atom": 0.46, "unenhanced_sommerfeld_coefficient_mJ_per_K2_per_mol_of_atoms": 1.09, "density_g_per_cm3": 8.38, "volume_Å3_per_atom": 18.17, "magnetic_order": "none", "dimensions_of_bonding": 3, "is_polar": false, "nearest_neighbours_Å": {"Pd–As": 2.49, "Pd–Se": 2.53}, "neighbours": {"Pd1": "4 As at 2.55 to 2.61 Å, 2 Se at 2.67 and 2.77 Å and 4 Pd (2 at 2.96, 1 at 3.18 and 1 at 3.23 Å) [PdAs₄Se₂ octahedron, angles 75 to 104°]", "Pd2": "2 As at 2.49 and 2.62 Å, 3 Se (1 at 2.53, 1 at 2.54 and 1 at 2.62 Å) and 3 Pd (2 at 2.94 and 1 at 3.23 Å)", "As": "6 Pd at 2.49 to 2.62 Å", "Se": "5 Pd at 2.53 to 2.77 Å"}, "lowest_mixture_of_other_formulas": [{"formula": "PdAsSe", "space_group": "P2_13", "share_of_atoms": 0.45, "formation_energy_eV_per_atom": -0.383, "structure_is_from": "the Materials Project"}, {"formula": "Pd5As2", "space_group": "P6_3", "share_of_atoms": 0.35, "formation_energy_eV_per_atom": -0.376, "structure_is_by_analogy": true}, {"formula": "PdSe", "space_group": "P4_2/m", "share_of_atoms": 0.2, "formation_energy_eV_per_atom": -0.389, "structure_is_from": "the Materials Project"}], "energy_above_that_mixture_meV_per_atom": 50}, "structure": {"cell": {"a": 7.973, "b": 6.297, "c": 5.832, "beta": 96.69}, "sites": [["Pd", "4e", 0.1137, 0.2077, 0.0038], ["Pd", "4e", 0.3374, 0.7216, 0.5615], ["As", "4e", 0.1113, 0.5834, 0.8163], ["Se", "4e", 0.3651, 0.0734, 0.7743]], "relaxed_in": "r²SCAN", "before_relaxation": {"source": "a calculated one from the Alexandria database", "space_group": "P2_1/c", "cell": {"a": 8.065, "b": 6.328, "c": 5.867, "beta": 97.54}, "sites": [["Pd", "4e", 0.1177, 0.1995, 0.0066], ["Pd", "4e", 0.3347, 0.7153, 0.5705], ["As", "4e", 0.1091, 0.5823, 0.8252], ["Se", "4e", 0.3654, 0.0719, 0.7751]]}}, "notes_on_the_results": {"notes": ["Through its 4 As and 2 Se, Pd1 shares faces with 2 Pd, edges with 5 Pd, and corners with 12 Pd (Pd–Se/As–Pd 114 to 136°). Through its 2 As and 3 Se, Pd2 shares edges with 6 Pd, and corners with 10 Pd (Pd–Se/As–Pd 114 to 134°).", "The formation energy is relative to fcc Pd (ferromagnetic in r²SCAN, unlike the real metal; the moments lower that metal by about 10 meV per Pd atom), black As (not its usual form) and trigonal Se.", "The relaxed crystal is itself among the listed phases, one from Alexandria.", "No lower state came from starting with parallel spins."]}, "run_times": {"relaxation_and_ground_state": ["The learned potential PET-MAD, first guess at the structure, which DFT may not use (16 atoms): 8 s on 4 vCPUs (AMD EPYC).", "r²SCAN single point, 5 runs (16 atoms): from 27 s (120 k-points, light settings) to 5.9 min (324 k-points) on 4 vCPUs, summing to 8.8 min.", "r²SCAN relaxation (16 atoms, 126 k-points, 7 steps): 28 s on 16 vCPUs (AMD EPYC).", "r²SCAN single point with band energies (16 atoms, 160 k-points, bands at 227 k-points): 2.8 min on 4 vCPUs (Intel Xeon Platinum 8259CL).", "Together these used 55 vCPU-minutes."]}}